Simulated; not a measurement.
{"title": "Selective deposition: a molecule's loss from a full layer of BuSH [butanethiol] on amorphous HfO₂ with 6.7 F per nm², by heat", "notation": "A star marks what is bound to the surface. Where an atom or a bond is called the face's, it may be the layer's.", "scope": "Only a few sorts of loss were searched, and “the by-product” is whatever leaves the layer. The molecule's going back as it came isn't among them. A step that takes a proton of the face's was tried only for a molecule with one nearby. No other isomer of what leaves was searched.", "series": [{"series": "Selective deposition: a molecule's loss from a layer of BuSH [butanethiol] on each surface, by heat", "what_changes": "the surface"}, {"series": "Selective deposition: a molecule's loss from a layer of each inhibitor on amorphous HfO₂ with 6.7 F per nm², by heat", "what_changes": "the inhibitor"}], "method": {"slab": "The slab was cut from a glass that the learned potential PET-MAD-S 1.6 quenched from the melt, and that r²SCAN+rVV10 relaxed to zero stress. Its lower part is held, and carries three split water molecules. That potential placed the water, and annealed the slab, and r²SCAN+rVV10 then chose among several forms. The top's F atoms took the places of the hydroxyls from four split water molecules. It carries a layer of C₄H₉S from BuSH, held by S–Hf bonds, in place of some of the face's F (BuSH + F* → C₄H₉S* + HF), with 5 in the cell, or 4.2 per nm². Learned potentials proposed that packing, and it's full by our own criterion. For each sort of loss up to three molecules were tried, from the half that the potential finds better held (or the nearest pairs, for a disulfide), and the easiest is given. A weaker one may go sooner, and the last ones later. For this record DFT relaxed all but the 49 held atoms of the slab's 162 (Hf₂₈C₂₀H₅₁S₅O₅₅F₃), in a periodic cell of 11.05 by 10.82 Å at 92° (1.19 nm²) that is 32.5 Å high.", "dft": "Plane-wave PAW DFT, with a cutoff of 570 eV (around which the plane waves fade out), the Γ point alone, Gaussian smearing of 0.01 eV and a dipole correction. Each gas is one molecule in a box, at the same cutoff. Structures were converged on r²SCAN+rVV10's own forces, to 0.03 eV/Å unless a doubt says otherwise, by our optimiser, in which a learned potential only chooses the next point. Each energy is then a single point with a search for lower electronic states, magnetic ones included. The values in HSE06-D3(BJ), optB88-vdW, rev-vdW-DF2 and ωB97M-V are such single points on r²SCAN+rVV10's structures, and not those methods' own minima or saddles.", "search_for_reactions": "The sorts of reaction were chosen by rule, from the molecule's groups and the face's sites. Each was searched with the potential PET-MAD (PET-MAD-S 1.6, learned from r²SCAN without spin), with D3(BJ) added, from many conformers at a few sites of each kind, by climbing from half-made bonds and by driving them. DFT followed the likeliest paths of the likeliest sorts, going by their tops and by how firmly their products are held. A product is its own path's, and a lower one may lie at another site. A saddle has a negative curvature in DFT, and was followed down on both sides. No barrier was searched for between the layer and a path's own start. A lower path, or another reaction altogether, may exist.", "warnings": "The optimiser's points go through the program's interface for dynamics, which can warn of a trajectory's energy whenever the search jumps to an unrelated structure. A real change of electronic state at a given structure shows against its single point, and is then listed as a doubt.", "states": "All of these are r²SCAN+rVV10's, unless a key names another method. An atom's number is its place in the cell, and a bonded neighbour is any atom within about 1.3 times the sum of the covalent radii, which at a saddle can be a mere contact. Energies count from the surface before the step, with any arriving gas far away. An imaginary wavenumber is from DFT's curvature along a direction that the optimiser's model gave, so its size is a lower limit. A slab's gap and edges are those of the whole thin slab at its k-points, surface states and underside included, so they aren't the material's own. Where a molecule has no bound empty level, its LUMO is a state of its box. The dipole is the whole cell's, and is positive where its positive end is on top. Lists of vibrations hold the other atoms still, and so can give a smaller imaginary one. Positions are those of the molecule and the atoms that hold it, with the vacuum along +z."}, "known_errors": ["This method's transition states missed our check against measurements: r²SCAN+rVV10 put 18 of 19, mostly of small molecules on silicon and metals, lower against the gas than experiments do, and was off by 0.38 eV on average (76% of their mean size, or 3.7 decades in a rate at 250 °C), and rev-vdW-DF2 by 0.30 eV (59%). A second check judged r²SCAN+rVV10's mean errors by pass marks that we fixed beforehand. Its measurements are mostly of small molecules, and its desorptions mostly of weakly bound ones, near 200 K. The 55 free-energy barriers to desorption from metals were 22% off, mostly too high, which passes, but is no better than guessing one value for all (rev-vdW-DF2 was 30% off, mostly too low, and misses). Without Au and Ag r²SCAN+rVV10's error is 32%, which would miss. The 31 on bare oxides and graphite were 18% off, which passes (rev-vdW-DF2 was 29% off, and misses). The 20 prefactors of desorption were 1.5 decades off, mostly too high, which only just passes, but is no better than guessing one value for all. The 16 free-energy barriers to a first reaction on metals were 26% off, mostly too low, which misses (rev-vdW-DF2 was 26% off, mostly too low, and misses). The 14 free-energy barriers to a layer's decomposition on metals were 51% off, mostly too high, which misses, and is no better than guessing one value for all (rev-vdW-DF2 was 50% off, and misses). The worst was four times too high, in a perfect layer that left its fragments no free site, and 3 more layers gave no value. The 10 chances that a precursor reacts at a collision were 4.2 decades off, too high in 8, which misses, and is no better than guessing one value for all (rev-vdW-DF2 was 4.0 decades off, too high in 8, and misses). About half of those references are our estimates from the dose that saturates a face, whereas the calculation is for its best site. The 12 chances that H₂ or CH₄ reacts at a collision with a metal were 1.6 decades off, too high in 12, which passes (rev-vdW-DF2 was 1.0 decades off, too high in 10, and passes). The 43 full layers' densities were 27% off, which misses. On metals the outcome was right for 42 of 43 molecules that react on heating, and 18 of 27 that leave whole, which misses. Another 5 of its slowest cases hadn't ended. No rate was checked for a precursor of Mo, Ru or Hf, on a native oxide, or for any precursor on a layer.", "Outside the rates, energies are electronic ones, extrapolated to no smearing, with no zero-point, thermal or entropy terms and no spin–orbit coupling. They hold for this slab and coverage, and the slab's size wasn't varied for this case.", "The layer is one small, perfect patch, and its neighbours' rearranging adds noise to every energy. A molecule beside a gap, a step or an earlier loss may go much sooner. One that has made further bonds to the face or to its neighbours, which this layer leaves out, may go much later.", "These are calculated steps on ideal slabs, and no forecast of whether or where a film grows, even where the methods agree. A rule that we built on such steps called 22 of 50 published cases of selective deposition rightly (44%), where always saying “no selectivity” gets 25.", "The fluorinated HfO₂ slab isn't in its lowest form. The values here count from the slab as it was prepared, unless they say otherwise."], "doubts": ["This is one patch of 1.2 nm² of one glass, whose sites differ from each other and from other patches'.", "Some of these results are doubtful; see the notes after them."], "reactions": [{"sort": "loss of an alkene", "equation": "C₄H₉S* → C₄H₈ + S* + H*", "reacting_bonds": {"where_the_path's_search_began": "with a hydrogen going to an O atom bonded to three Hf, for the second molecule that was tried", "bonds_to_form": ["H159–O80"], "bonds_to_break": ["S153–C152", "C151–H159"]}, "outcome": "One saddle was found on the path.", "values": [{"quantity": "energy of the highest saddle, from the surface before it", "eV": {"r²SCAN+rVV10": 2.31, "HSE06-D3(BJ)": 2.44, "optB88-vdW": 2.21, "rev-vdW-DF2": 2.18, "ωB97M-V": 2.7}, "agreement": "The slab's 5 methods with dispersion agree on the sign, and span 0.52 eV, or 23% of r²SCAN+rVV10's value."}, {"quantity": "reaction energy with all the products on the surface, from the surface before it", "eV": {"r²SCAN+rVV10": 1.21, "HSE06-D3(BJ)": 1.24, "optB88-vdW": 1.19, "rev-vdW-DF2": 1.19, "ωB97M-V": 1.25}, "agreement": "The slab's 5 methods with dispersion agree on the sign, and span 0.06 eV, or 5% of r²SCAN+rVV10's value."}, {"quantity": "reaction energy with the by-product in the gas, from the surface before it", "eV": {"r²SCAN+rVV10": 1.72, "HSE06-D3(BJ)": 1.85, "optB88-vdW": 1.88, "rev-vdW-DF2": 1.67, "ωB97M-V": 1.86}, "agreement": "The slab's 5 methods with dispersion agree on the sign, and span 0.21 eV, or 12% of r²SCAN+rVV10's value."}, {"quantity": "desorption energy of the by-product, which includes the surface's relaxation afterwards, with no barrier searched for", "eV": {"r²SCAN+rVV10": 0.51, "HSE06-D3(BJ)": 0.61, "optB88-vdW": 0.69, "rev-vdW-DF2": 0.48, "ωB97M-V": 0.62}, "agreement": "The slab's 5 methods with dispersion agree on the sign, and span 0.21 eV, or 41% of r²SCAN+rVV10's value."}], "states": [{"state": "the path's start", "is": "a minimum", "energy_eV": 0.22, "lengths_Å": {"H159–O80": 2.45, "S153–C152": 1.84, "C151–H159": 1.09}}, {"state": "the saddle", "is": "a saddle", "energy_eV": 2.31, "lengths_Å": {"H159–O80": 1.19, "S153–C152": 2.44, "C151–H159": 1.46}, "angles_deg": {"C151–H159–O80": 167}, "imaginary_wavenumber_per_cm": 1167, "bonded_neighbours_Å": {"O80": "H159 1.19, Hf69 2.19, Hf81 2.19, Hf64 2.43", "C151": "H160 1.09, C152 1.39, C150 1.52", "C152": "H162 1.08, H161 1.09, C151 1.39", "S153": "Hf64 2.53, Hf73 2.56", "H159": "O80 1.19"}, "bader_charges_e": {"O80": -1.31, "C151": -0.16, "C152": -0.02, "S153": -0.98, "H159": 0.47}, "gap_eV": {"r²SCAN+rVV10": 2.54, "HSE06-D3(BJ)": 3.3}, "dipole_e_Å": 0.15}, {"state": "the path's end", "is": "a minimum", "energy_eV": 1.21, "lengths_Å": {"H159–O80": 0.97, "S153–C152": 3.58, "C151–H159": 3.29}, "bonded_neighbours_Å": {"O80": "H159 0.97, Hf69 2.21, Hf81 2.23, Hf64 2.50", "C151": "H160 1.09, C152 1.33, C150 1.49", "C152": "H162 1.08, H161 1.09, C151 1.33", "S153": "Hf64 2.48, Hf73 2.52", "H159": "O80 0.97"}, "bader_charges_e": {"O80": -1.34, "C151": -0.05, "C152": -0.09, "S153": -1.13, "H159": 0.61}, "gap_eV": {"r²SCAN+rVV10": 2.81, "HSE06-D3(BJ)": 3.6}, "dipole_e_Å": 0.16}, {"state": "the surface after the step", "is": "a minimum", "lengths_Å": {"H159–O80": 0.97}, "bonded_neighbours_Å": {"O80": "H159 0.97, Hf69 2.22, Hf81 2.25, Hf64 2.50", "S153": "Hf64 2.49, Hf73 2.53", "H159": "O80 0.97"}, "bader_charges_e": {"O80": -1.34, "S153": -1.15, "H159": 0.61}, "gap_eV": {"r²SCAN+rVV10": 2.86, "HSE06-D3(BJ)": 3.65}, "band_edges_from_the_vacuum_eV": {"r²SCAN+rVV10": {"highest_filled": -5.09, "lowest_empty": -2.23}, "HSE06-D3(BJ)": {"highest_filled": -5.52, "lowest_empty": -1.87}}, "dipole_e_Å": 0.11}, {"state": "the leaving gas", "is": "a molecule of C₄H₈", "bonded_neighbours_Å": {"C151": "H160 1.09, C152 1.33, C150 1.50", "C152": "H161 1.08, H162 1.08, C151 1.33"}, "bader_charges_e": {"C151": -0.03, "C152": -0.05}, "homo_lumo_gap_eV": {"r²SCAN+rVV10": 6.05, "HSE06-D3(BJ)": 6.5}}], "vibrations_at_its_top": {"method": "r²SCAN+rVV10, harmonic, with imaginary wavenumbers written as negative", "moving_atoms": "C4H9OS", "zero_point_energy_less_the_reactants_eV": -0.19, "wavenumbers_per_cm": [3213, 3121, 3113, 3099, 3074, 3067, 2995, 2958, 1543, 1494, 1479, 1470, 1431, 1385, 1346, 1314, 1296, 1288, 1253, 1186, 1087, 1039, 1013, 1008, 943, 864, 808, 785, 583, 473, 436, 394, 377, 322, 302, 292, 253, 233, 185, 156, 144, 128, 101, 85, -1182]}, "positions_Å": {"the saddle": "Hf64 2.27 10.13 14.73; Hf69 -0.98 8.60 14.71; Hf73 4.36 12.45 15.99; O80 0.82 8.62 15.95; Hf81 1.94 6.80 15.44; C149 -1.66 9.93 19.81; C150 -0.72 9.14 18.90; C151 0.11 10.06 18.03; C152 1.25 10.67 18.52; S153 3.20 10.43 17.07; H154 -2.30 10.61 19.23; H155 -2.32 9.27 20.39; H156 -1.08 10.54 20.51; H157 -1.32 8.45 18.28; H158 -0.07 8.52 19.52; H159 0.60 9.20 16.96; H160 -0.50 10.69 17.38; H161 1.78 10.23 19.37; H162 1.48 11.71 18.35", "the surface after the step": "Hf64 2.29 10.15 14.74; Hf69 -1.01 8.60 14.69; Hf73 4.32 12.42 16.01; O80 0.81 8.55 15.96; Hf81 2.00 6.73 15.37; S153 2.96 10.57 17.10; H159 0.95 8.95 16.83"}}], "rates": {"about": "Rates are by transition-state theory, from each named method's energies on r²SCAN+rVV10's structures, with a value for each temperature. The spread is the range of the methods' logarithms. rev-vdW-DF2 and optB88-vdW are close kin, so their agreement shows little. Gases are ideal, with their translation, rigid rotation, symmetry number and spin. Calculated vibrations are r²SCAN+rVV10's harmonic ones, of the whole molecule and of the surface's light atoms that it engages. A small imaginary one counts as real, and any under 50 cm⁻¹ is raised to that. Every site is taken to cover 0.2 nm², to match the calculated one, to ignore its neighbours and to trap each molecule that strikes it while it's empty. Desorption follows from that by detailed balance. “At once” marks a constant over kT/h, about 10¹³ s⁻¹, where this theory fails and no spread is given. A reaction's rate is how fast an unreacted site is converted for good, if that were its only reaction. A layer's group that leaves as a molecule counts as lost only once it's in the gas. Tunnelling, other conformers and a weakly bound molecule's free gliding are left out, so the spread isn't the whole error. These are single steps on an ideal face, and not rates of growth.", "celsius": [150, 250, 350, 450], "reactions": [{"equation": "C₄H₉S* → C₄H₈ + S* + H*", "vibrations": "calculated", "over_its_transition_state": {"log10_prefactor_per_second_at_250_C": 13.2, "arrhenius_activation_energy_eV_at_250_C": {"r²SCAN+rVV10": 2.17, "rev-vdW-DF2": 2.04, "optB88-vdW": 2.07, "HSE06-D3(BJ)": 2.29, "ωB97M-V": 2.56}, "log10_rate_constant_per_second": {"r²SCAN+rVV10": [-12.7, -7.7, -4.4, -1.9], "rev-vdW-DF2": [-11.2, -6.5, -3.4, -1.1], "optB88-vdW": [-11.5, -6.8, -3.6, -1.2], "HSE06-D3(BJ)": [-14.2, -8.9, -5.4, -2.8], "ωB97M-V": [-17.3, -11.5, -7.5, -4.6], "spread": [6.1, 5.0, 4.1, 3.5]}}, "log10_reverse_rate_constant_per_second": {"r²SCAN+rVV10": [-0.6, 1.6, 3.1, 4.2], "rev-vdW-DF2": [0.6, 2.6, 3.9, 4.9], "optB88-vdW": [0.3, 2.4, 3.8, 4.8], "HSE06-D3(BJ)": [-1.7, 0.7, 2.4, 3.5], "ωB97M-V": [-4.8, -1.8, 0.3, 1.8], "spread": [5.4, 4.4, 3.6, 3.1]}, "desorption_of_its_by_product": {"log10_prefactor_per_second_at_250_C": 16.3, "arrhenius_activation_energy_eV_at_250_C": {"r²SCAN+rVV10": 0.4, "rev-vdW-DF2": 0.36, "optB88-vdW": 0.58, "HSE06-D3(BJ)": 0.5, "ωB97M-V": 0.5}, "log10_rate_constant_per_second": {"r²SCAN+rVV10": [11.5, 12.4, 13.0, "at once"], "rev-vdW-DF2": [11.9, 12.7, "at once", "at once"], "optB88-vdW": [9.3, 10.7, 11.6, 12.2], "HSE06-D3(BJ)": [10.3, 11.5, 12.2, 12.7], "ωB97M-V": [10.3, 11.4, 12.2, 12.7], "spread": [2.6, 2.0, null, null]}}, "log10_rate_per_site_per_second": {"r²SCAN+rVV10": [-12.7, -7.7, -4.4, -1.9], "rev-vdW-DF2": [-11.2, -6.5, -3.4, -1.1], "optB88-vdW": [-11.5, -6.8, -3.6, -1.2], "HSE06-D3(BJ)": [-14.2, -8.9, -5.4, -2.8], "ωB97M-V": [-17.3, -11.5, -7.5, -4.6], "spread": [6.1, 5.0, 4.1, 3.5]}}]}, "notes_on_the_results": {"doubts": ["The layer is crowded, in that its weakest molecule gains 0.7 eV less than a lone one in r²SCAN+rVV10. Any one molecule's loss can relieve that, so a fast loss may only thin the layer."]}, "run_times": ["r²SCAN+rVV10 relaxation, with the learned potential PET-MAD choosing the steps, 2 runs (150 to 162 atoms): 80 to 244 s each on 16 vCPUs (AMD EPYC, Intel Xeon).", "r²SCAN+rVV10 single point, with a search for lower electronic states, 5 runs (150 to 162 atoms): 224 to 777 s each on 16 vCPUs (AMD EPYC, Intel Xeon).", "search for the step's paths with the learned potential PET-MAD and D3(BJ) (162 atoms): 4,356 s on 32 vCPUs (Intel Xeon).", "r²SCAN+rVV10 search for saddles and their ends in the DFT code, with the learned potential PET-MAD choosing the steps (162 atoms): 3,479 s on 16 vCPUs (Intel Xeon).", "r²SCAN+rVV10 relaxation of a molecule in the DFT code, with the learned potential PET-MAD choosing the steps (12 atoms): 25 s on 8 vCPUs (AMD EPYC).", "r²SCAN+rVV10 single point of a molecule in the DFT code, with a search for lower electronic states (12 atoms): 38 s on 8 vCPUs (AMD EPYC).", "rev-vdW-DF2 single point of a molecule in the DFT code, with a search for lower electronic states (12 atoms): 68 s on 8 vCPUs (Intel Xeon).", "optB88-vdW single point of a molecule in the DFT code, with a search for lower electronic states (12 atoms): 68 s on 8 vCPUs (Intel Xeon).", "HSE06-D3(BJ) single point of a molecule in the DFT code, with a search for lower electronic states (12 atoms): 80 s on 8 vCPUs (Intel Xeon).", "ωB97M-V single point of a molecule in the DFT code, with a search for lower electronic states (12 atoms): 250 s on 8 vCPUs (Intel Xeon).", "rev-vdW-DF2 single point, with a search for lower electronic states (162 atoms): 346 s on 16 vCPUs (Intel Xeon).", "optB88-vdW single point, with a search for lower electronic states (162 atoms): 107 s on 16 vCPUs (AMD EPYC).", "HSE06-D3(BJ) single point, with a search for lower electronic states (162 atoms): 1,731 s on 16 vCPUs (Intel Xeon).", "ωB97M-V single point, with a search for lower electronic states (162 atoms): 4,702 s on 16 vCPUs (Intel Xeon).", "rev-vdW-DF2 single points on 3 structures in the DFT code, with a search for lower electronic states (162 atoms): 477 s on 16 vCPUs (Intel Xeon).", "optB88-vdW single points on 3 structures in the DFT code, with a search for lower electronic states (162 atoms): 653 s on 16 vCPUs (Intel Xeon).", "HSE06-D3(BJ) single points on 3 structures in the DFT code, with a search for lower electronic states (162 atoms): 4,750 s on 16 vCPUs (Intel Xeon).", "ωB97M-V single points on 3 structures in the DFT code, with a search for lower electronic states (162 atoms): 13,394 s on 16 vCPUs (Intel Xeon).", "r²SCAN+rVV10 force constants by finite differences in the DFT code, 7 runs (150 to 162 atoms): 355 to 2,785 s each on 16 vCPUs (AMD EPYC, Intel Xeon).", "r²SCAN+rVV10 force constants by finite differences in the DFT code (12 atoms): 489 s on 8 vCPUs (Intel Xeon)."]}